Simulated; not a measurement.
{"formula": "Ag2BeSiSe4", "space_group": "I-4", "property": "second-order optical susceptibility", "method": {"name": "r²SCAN perturbation theory to third order, for the electrons at low frequency with the ions held", "program": "The DFT code, with our own scripts for the figures over directions", "known_error": "In our tests on 17 crystals with gaps over 1.5 eV in r²SCAN, a main entry was typically 15% from the one measured with infrared light and at worst 3 times it, in NaNO₂, and small entries were far rougher."}, "notes": ["The response has local fields but no excitons, and keeps r²SCAN's own gap, which is about 1.9 eV on its k-mesh, though a mesh can miss the band edges.", "d is half of χ⁽²⁾, in Voigt's notation with x, y and z along a, b and c. Symmetry, and Kleinman's at low frequency, gives the entries that aren't listed, and all change sign in the inverted crystal.", "A powder's d is Kurtz and Perry's root mean square over orientations, which ignores phase matching. The largest d is a size, without its sign.", "Miller's ratio is the powder's d over the cube of the mean linear susceptibility.", "The remaining notes are on the crystal's structure and ground state.", "r²SCAN puts Cu's and Ag's filled d levels too high, so such a compound's gap is typically 0.6 to 1.1 eV too narrow, and can close."], "structure": {"cell": {"a": 5.907, "c": 10.243}, "sites": [["Ag", "2a", 0, 0, 0], ["Ag", "2c", 0, 0.5, 0.25], ["Be", "2b", 0, 0, 0.5], ["Si", "2d", 0, 0.5, 0.75], ["Se", "8g", 0.1946, 0.2484, 0.6219]], "relaxed_in": "r²SCAN", "starting_structure": "a calculated one from the Alexandria database"}, "values": {"powder_d_pm_per_V": 20.7, "largest_d_with_pump_and_harmonic_polarised_alike_pm_per_V": 28.2, "light_polarised_for_that_d": "at θ = 55° from z and φ = 33° from x", "d_pm_per_V": {"d14": 22.2, "d31": 10.3}, "refractive_indices_for_light_polarised": {"across c": 2.651, "along c": 2.561}, "miller_ratio_pm_per_V": 0.102}, "ground_state": {"method": "r²SCAN", "program": "dft", "energy_above_hull_meV_per_atom": 17, "magnetic_order": "none"}, "run_times": {"this_property": ["r²SCAN DFPT Raman tensors and χ⁽²⁾ with their ground state (8 atoms, 4×4×4 k-mesh, 7×7×7 k-mesh for the density and further k-points of its own for the field's response): 4.2 min on 16 vCPUs (AMD EPYC)."]}}